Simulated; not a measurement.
{"subject": "Segregation of Zr to the coincidence interface of Ru(0001) with N-terminated TiN(111)", "series": ["Guests at the coincidence interface of Ru(0001) with N-terminated TiN(111), in which the guest changes", "Zr at the interfaces of Ru (hcp), in which the other material or the faces that meet changes"], "method": "Plane-wave PAW r²SCAN, at a cutoff of 510 eV, with no spin–orbit coupling, zero-point energy or entropy. The periodic cell has 187 sites and one guest for every 1.01 nm² of the interface, 10.8 Å from its images. Its size is fixed, and its second interface, whose atoms are held, is 12.3 Å away across the Ru. The learned potential PET-MAD proposed forms at the interface from 27 starts. r²SCAN relaxed 6 of those forms, mostly the likeliest to be lowest. The perfect crystal, in a cell of 96 sites, was searched likewise. The starts had the guest both on sites and in holes, and an atom that it replaces goes to the perfect crystal. A guest beside a vacancy wasn't tried, and a large one may lie lower there. Nor was it tried on the sites of the TiN or inside that, where it may lie lower. Relaxations ran to 0.015 eV/Å, looser than the program's default, on 4 k-points with a Gaussian smearing of 0.25 eV. Each energy is a single point on 27 k-points, at a smearing of 0.15 eV, with a search for lower electronic states, extrapolated to no smearing. In those the program solves a few k-points and interpolates to the rest, which isn't its default, and the search's trials take a coarser mesh. The other cells' meshes are about as dense. The other methods are such single points on r²SCAN's lowest structures, scaled to their own volume of Ru: PBEsol (480 eV, lengths × 0.9954) and RPBE (480 eV, lengths × 1.0116). Neighbours are an element's atoms up to 1.25 times as far as its nearest. A segregation energy is a form's energy less that of the guest's lowest form in the perfect crystal, so a negative one means that the interface binds it. Whether the guest would dissolve or precipitate isn't tested.", "known_errors": "In our tests on 6 cases at interfaces, twice the area moved the lowest segregation energy by 0.04 eV on average (8% of the mean size, and at most 0.11 eV), and the change in the work of separation by 0.07 eV on average (8% of the mean size, and at most 0.18 eV). Harder searches on other potentials found a form over 0.05 eV lower, in the bulk or at the interface, in none of 20 random cases, and on the faces in 4 of 20. None of those tests had a compound wire or SiO2. ", "lab_check": "Too few measurements could be compared to pass or fail our segregation energies at interfaces. Against the only one, a loosely measured enthalpy at Al's interface with Al₂O₃, r²SCAN bound the guest too weakly, by 57% of the measured size.", "clean_interface": {"method": "r²SCAN", "surface_cells_of_wire_and_partner": [16, 13], "angle_between_their_shortest_lattice_vectors_deg": 13.9, "wire_strain_percent": 0, "partner_principal_strains_percent": [0.3, 0.3], "wire_thickness_A": 12.3, "partner_thickness_A": 8.9, "wire_atoms_in_a_full_layer": 16, "wire_atoms_added_at_the_interface": 0, "wires_outer_layers": [{"atoms": 16, "spacing_from_the_partners_first_layer_A": 1.81}], "pairs_across_the_interface": {"Ru-N": {"shortest_A": 2.0, "within_2.6_A": {"pairs_per_nm2": 23.7, "mean_A": 2.21}}, "Ru-Ti": {"shortest_A": 2.84, "within_3.67_A": {"pairs_per_nm2": 36.5, "mean_A": 3.27}}}, "work_of_separation_J_m2": 2.63, "work_of_parting_one_layer_within_the_wire_J_m2": 5.77, "found_by": "learned potentials' searches over translations and the number of the wire's atoms, with the lowest forms relaxed in r²SCAN. The orientation and termination were chosen, and the interface was kept sharp."}, "in_the_perfect_crystal": [{"form": "in place of Ru", "r²SCAN": {"site_without_the_guest": {"neighbours": "12 Ru at a mean 2.67 Å", "Voronoi_volume_A3": 13.5}, "guest_to_neighbours_A": {"Ru": [2.71, 2.71, 2.71, 2.71, 2.71, 2.71, 2.76, 2.76, 2.76, 2.76, 2.76, 2.77]}, "guest_Voronoi_volume_A3": 14.5, "largest_move_of_the_host_A": 0.07, "guest_Bader_charge_e": 1.58}}], "at_the_interface": [{"form": "in place of Ru, 0.8 Å from the plane", "such_places_per_nm2": 2.96, "r²SCAN": {"site_without_the_guest": {"neighbours": "2 N at a mean 2.23 Å, 9 Ru at a mean 2.70 Å and 3 Ti at a mean 3.26 Å", "Voronoi_volume_A3": 12.6}, "guest_off_that_site_A": 0.34, "guest_to_neighbours_A": {"N": [2.18, 2.19, 2.36], "Ru": [2.71, 2.75, 2.77, 2.82, 2.86, 2.89, 2.89, 2.89, 2.9]}, "guest_Voronoi_volume_A3": 13.1, "largest_move_of_the_host_A": 0.19, "guest_Bader_charge_e": 1.85, "segregation_energy_eV": -2.77}}, {"form": "in place of Ru, 0.9 Å from the plane (the tightest site)", "such_places_per_nm2": 0.99, "r²SCAN": {"site_without_the_guest": {"neighbours": "3 N at a mean 2.43 Å, 9 Ru at a mean 2.67 Å and 1 Ti at a mean 2.84 Å", "Voronoi_volume_A3": 12.4}, "guest_to_neighbours_A": {"N": [2.26, 2.26, 2.26], "Ru": [2.72, 2.72, 2.72, 2.81, 2.81, 2.82, 2.86, 2.86, 2.86], "Ti": [2.75]}, "guest_Voronoi_volume_A3": 12.8, "largest_move_of_the_host_A": 0.17, "guest_Bader_charge_e": 1.84, "segregation_energy_eV": -2.45}}, {"form": "in place of Ru, 0.9 Å from the plane", "such_places_per_nm2": 2.96, "r²SCAN": {"site_without_the_guest": {"neighbours": "1 N at a mean 2.03 Å and 9 Ru at a mean 2.67 Å", "Voronoi_volume_A3": 12.9}, "guest_off_that_site_A": 0.58, "guest_to_neighbours_A": {"N": [2.08, 2.32, 2.38], "Ru": [2.63, 2.73, 2.79, 2.83, 2.85, 2.86, 2.87, 2.97, 2.97]}, "guest_Voronoi_volume_A3": 13.2, "largest_move_of_the_host_A": 0.39, "guest_Bader_charge_e": 1.84, "segregation_energy_eV": -1.98}}, {"form": "in place of Ru, 0.9 Å from the plane", "such_places_per_nm2": 2.96, "r²SCAN": {"site_without_the_guest": {"neighbours": "2 N at a mean 2.34 Å and 9 Ru at a mean 2.66 Å", "Voronoi_volume_A3": 12.6}, "guest_off_that_site_A": 0.35, "guest_to_neighbours_A": {"N": [2.12, 2.24, 2.6], "Ru": [2.67, 2.73, 2.75, 2.78, 2.82, 2.86, 2.87, 2.88, 2.88], "Ti": [2.83]}, "guest_Voronoi_volume_A3": 13.1, "largest_move_of_the_host_A": 0.23, "guest_Bader_charge_e": 1.84, "segregation_energy_eV": -1.95}}, {"form": "in place of Ru, 0.9 Å from the plane", "such_places_per_nm2": 2.96, "r²SCAN": {"site_without_the_guest": {"neighbours": "1 N at a mean 2.10 Å and 9 Ru at a mean 2.66 Å", "Voronoi_volume_A3": 12.7}, "guest_off_that_site_A": 0.38, "guest_to_neighbours_A": {"N": [2.11, 2.29, 2.53], "Ru": [2.63, 2.73, 2.75, 2.81, 2.81, 2.84, 2.86, 2.89, 2.9], "Ti": [2.81]}, "guest_Voronoi_volume_A3": 13.1, "largest_move_of_the_host_A": 0.23, "guest_Bader_charge_e": 1.83, "segregation_energy_eV": -1.9}}, {"form": "in place of Ru, 2.9 Å from the plane (the roomiest site)", "such_places_per_nm2": 0.99, "r²SCAN": {"site_without_the_guest": {"neighbours": "12 Ru at a mean 2.68 Å and 1 N at a mean 3.62 Å", "Voronoi_volume_A3": 13.6}, "guest_to_neighbours_A": {"Ru": [2.73, 2.74, 2.74, 2.74, 2.74, 2.74, 2.75, 2.75, 2.75, 2.78, 2.79, 2.79], "N": [3.59]}, "guest_Voronoi_volume_A3": 14.7, "largest_move_of_the_host_A": 0.16, "guest_Bader_charge_e": 1.59, "segregation_energy_eV": -0.19}}], "lowest_form": {"segregation_energy_eV": {"r²SCAN": -2.77, "PBEsol": -2.87, "RPBE": -2.61}, "agreement": "The methods agree on the sign. In r²SCAN, PBEsol and RPBE the interface binds the guest. They span 0.26 eV, or 9% of the largest."}, "cohesion": {"method": "The cell is parted between its two materials by 13 Å of vacuum, with a dipole correction, and relaxed. The change in the work of separation is the guest's energy on the faces less that in its lowest form at the interface (Rice and Wang's measure), so a positive one strengthens it and a negative one embrittles it. This is ideal brittle parting, with no plasticity, and it matters only as far as the guest gathers there. r²SCAN relaxed 3 of the potential's forms on the faces. The two materials stay joined at the cell's second interface.", "lab_check": "This sort missed its lab check, of the sign of a guest's effect on adhesion. With the guest in the lowest form that counted on either face, r²SCAN (in some cases r²SCAN+rVV10) had the right sign in 12 of 13 cases where it lowers a measured adhesion, and in 6 of 11 where it raises one (3 of 11 before we found values on oxides' faces unsound, and stopped counting them). With the guest kept on the wire's face those were 9 of 13 and 9 of 11. Most of the measurements are loose, and a bare face can be far more reactive than a real one.", "with_the_guest_on_the_face_of_the_wire": {"form": "in place of Ru, 0.4 Å beyond the outermost plane of the face of Ru", "r²SCAN": {"site_without_the_guest": {"neighbours": "9 Ru at a mean 2.66 Å"}, "guest_off_that_site_A": 0.37, "guest_to_neighbours_A": {"Ru": [2.81, 2.82, 2.82, 2.82, 2.82, 2.82, 2.87, 2.87, 2.87]}, "largest_move_of_the_host_A": 0.09, "guest_Bader_charge_e": 1.52, "change_in_work_function_eV": -0.18, "segregation_energy_eV": -1.54}, "change_in_work_of_separation_eV_per_guest": {"r²SCAN": 1.23, "PBEsol": 1.27, "RPBE": 1.29}, "at_this_coverage": {"r²SCAN": {"J_m2": 0.19, "percent_of_the_clean_work": 7.4}}, "agreement": "The methods agree on the sign. In r²SCAN, PBEsol and RPBE it raises the work of this parting, which isn't the easiest. They span 0.06 eV, or 5% of the largest."}, "with_the_guest_on_the_face_of_the_other_material": {"form": "added, 1.2 Å beyond the outermost plane of the face of TiN", "r²SCAN": {"guest_to_neighbours_A": {"N": [1.97, 1.97, 1.98]}, "largest_move_of_the_host_A": 0.29, "guest_Bader_charge_e": 2.13, "change_in_work_function_eV": -2.67, "segregation_energy_eV": -3.69}, "change_in_work_of_separation_eV_per_guest": {"r²SCAN": -0.92, "PBEsol": -1.45, "RPBE": -0.75}, "at_this_coverage": {"r²SCAN": {"J_m2": -0.15, "percent_of_the_clean_work": -5.5}}, "agreement": "The methods agree on the sign. In r²SCAN, PBEsol and RPBE it lowers the work of separation of the interface. They span 0.70 eV, or 48% of the largest."}}, "structure": {"about": "The lowest form at the interface, relaxed in r²SCAN, in Å, from the guest outwards. The interface is normal to z.", "cell": [[10.817, 0.0, 0.0], [-5.409, 9.368, 0.0], [0.0, 0.0, 21.232]], "atoms": "Zr 0.00 0.00 0.00; N -0.20 1.70 1.35; N -1.04 -1.23 1.48; N 1.81 -0.48 1.43; Ru 2.68 -0.02 -0.39; Ru -1.46 -2.31 -0.31; Ru 1.31 -2.42 -0.35; Ru 1.40 2.44 -0.27; Ru 1.29 -0.72 -2.45; Ru -1.42 2.51 -0.24; Ru -2.87 0.15 -0.35; Ru -1.43 -0.72 -2.41; Ru -0.07 1.63 -2.40; Ti -1.49 0.44 2.58; Ti 0.66 -1.73 2.51; Ti 1.49 1.23 2.50; N -3.13 0.92 1.52; N 0.23 -0.02 3.78; N 1.05 -3.41 1.45; Ru -0.08 -3.05 -2.39; Ru 2.62 1.62 -2.39; N 2.73 2.41 1.42; Ru -2.74 1.63 -2.40; Ti -2.24 -2.44 2.52; Ti -0.64 3.35 2.47; Ti 3.52 -0.93 2.43; Ru -0.09 0.07 -4.52; Ru -0.07 -4.63 -0.33; Ru 4.00 -2.33 -0.40; Ru 3.99 2.38 -0.31; N -3.92 -1.98 1.58; N -2.30 3.80 1.44; Ru -4.11 -2.22 -0.40; N -1.83 -4.09 1.43; N -1.85 2.14 3.78; Ru 2.64 -3.06 -2.45; N -2.69 -0.74 3.82; Ru 3.99 -0.73 -2.46; Ru -2.78 -3.06 -2.43; Ru 1.28 3.95 -2.43; N -0.59 -2.91 3.79; Ru -4.14 2.43 -0.36; Ru -1.41 3.95 -2.41; Ru -4.12 -0.71 -2.45; N 0.61 4.57 1.55; N 1.07 2.87 3.78; N 3.13 0.70 3.78; N 2.32 -2.19 3.80; N 3.94 -2.63 1.58; Ti -4.36 -0.29 2.46; Ti -3.56 2.60 2.50; N 4.81 0.24 1.55; Ti -0.18 -4.60 2.53; Ti -0.17 1.66 4.98; Ti -1.00 -1.24 5.01; Ru 1.26 -2.29 -4.56; Ru 2.62 0.07 -4.57; Ru -1.44 -2.28 -4.55; Ru 1.27 2.41 -4.55; Ru 5.29 0.06 -0.40; Ti 2.30 4.10 2.48; Ti 2.70 -3.87 2.48; Ru -1.44 2.41 -4.55; Ru -2.80 0.07 -4.56; Ru -2.72 -4.60 -0.38; Ti 1.90 -0.51 4.99; Ru 2.69 -4.65 -0.38; Ti -3.10 0.95 5.00; Ti 1.06 -3.40 4.99; Ti 2.76 2.38 4.99; Ru -5.47 1.62 -2.43; Ru -4.13 3.97 -2.41; N -5.21 3.11 1.37; N -4.77 1.42 3.80; N -1.42 0.45 6.17; N 1.50 1.17 6.17; N 0.68 -1.72 6.19; Ru 3.97 -2.28 -4.57; Ru -0.09 -4.61 -4.54; Ru 3.97 2.41 -4.53; Ru -4.14 2.41 -4.53; Ru 5.34 -3.06 -2.45; N 5.22 -1.46 3.83; Ti -3.90 -1.93 5.02; Ti -2.27 3.82 4.98; Ti -1.81 -4.13 4.99; Ti 0.67 4.53 4.99; Ru 1.24 -0.70 -6.70; Ti 5.60 -3.13 2.45; Ru -0.11 1.63 -6.69; Ru -1.45 -0.71 -6.69; N -3.92 4.29 3.78; Ti 3.98 -2.67 5.02; Ti 4.81 0.22 5.01; Ru 2.62 -4.62 -4.54; Ru 5.32 0.07 -4.56; N -2.24 -2.43 6.21; N -0.58 3.34 6.17; Ru 5.45 -4.62 -0.38; Ti -6.44 1.93 2.52; N 4.40 -4.35 3.81; N 3.59 -0.99 6.23; Ru 2.59 1.65 -6.69; Ru -0.11 -3.05 -6.70; Ru -2.81 1.63 -6.68; Ti 0.25 -0.05 7.52; N -3.50 2.61 6.20; N -4.34 -0.28 6.24; N -0.16 -4.59 6.22; N 2.34 4.06 6.19; Ru 3.95 -0.70 -6.70; N 2.75 -3.87 6.20; Ru 2.59 -3.05 -6.72; Ti -5.16 3.12 4.99; Ru 1.24 3.98 -6.70; Ru -2.82 -3.06 -6.71; Ru -4.16 -0.71 -6.70; Ru -1.47 3.97 -6.70; Ti -1.81 2.16 7.52; Ti -0.54 -2.92 7.48; Ti -2.66 -0.71 7.56; Ti 1.13 2.83 7.52; Ti 2.34 -2.24 7.48; Ti 3.15 0.65 7.56; Ru -6.82 3.96 -2.40; Ru 5.33 -4.61 -4.56; Ru 6.67 -2.27 -4.56; N -0.14 1.65 8.38; N -6.84 3.58 3.78; N -0.99 -1.24 8.45; N 1.89 -0.55 8.45; Ru -0.12 0.09 -8.79; Ru -5.51 1.64 -6.71; Ru -4.17 3.97 -6.71; Ti -4.75 1.44 7.48; N 5.66 -3.14 6.23; N 7.31 -3.62 3.82; N -3.06 0.99 8.45; Ru 5.29 -3.05 -6.70; N -6.40 1.89 6.21; Ru 2.59 0.09 -8.81; N 2.78 2.36 8.45; Ru 1.23 -2.26 -8.84; Ru 1.22 2.42 -8.80; Ru -1.49 -2.27 -8.83; Ru -1.48 2.42 -8.80; Ru -2.83 0.06 -8.81; N 1.10 -3.41 8.60; Ti 5.27 -1.48 7.61; Ti -3.90 4.28 7.48; N -2.22 3.82 8.45; N 0.75 4.50 8.45; N -3.84 -1.98 8.60; N -1.79 -4.11 8.60; Ti 4.48 -4.37 7.56; N 3.97 -2.71 8.60; N 4.85 0.26 8.60; Ru 3.92 -2.25 -8.84; Ru 3.94 2.42 -8.83; Ru -0.13 -4.60 -8.84; Ru -4.18 2.42 -8.84; Ru 2.57 -4.59 -8.83; Ru 5.29 0.08 -8.84; Ru 8.03 -4.61 -4.54; Ru -6.87 3.98 -6.71; Ru 1.28 -0.64 10.37; Ru -1.42 -0.75 10.36; N -5.15 3.10 8.60; Ru -0.14 1.65 10.38; Ti -6.81 3.58 7.48; Ru -0.10 -3.05 10.34; Ru 2.57 1.74 10.36; Ru -2.83 1.55 10.37; Ru 2.52 -3.01 10.26; Ru 3.94 -0.60 10.32; Ru -2.85 -3.08 10.26; Ti 7.39 -3.63 7.48; Ru -4.13 -0.77 10.32; Ru 1.12 4.02 10.37; Ru -1.58 3.95 10.36; Ru 5.27 -4.59 -8.81; Ru 6.63 -2.27 -8.84; Ru -5.51 1.67 10.26; Ru -4.23 3.96 10.34; Ru 5.17 -3.06 10.32; Ru 7.98 -4.60 -8.84; Ru -6.92 4.03 10.34"}, "run_times": ["relaxations with the learned potential PET-MAD, which propose the guest's sites, 3 runs (96 to 187 atoms): 101 to 426 s each on 16 vCPUs (AMD EPYC, Intel Xeon).", "r²SCAN relaxation, 4 runs (96 to 97 atoms): 80 to 475 s each on 8 vCPUs (AMD EPYC).", "r²SCAN single point, with a search for lower electronic states, in the DFT code, 2 runs (96 atoms): 664 to 1,066 s each on 8 vCPUs (AMD EPYC).", "PBEsol stresses of the perfect crystal, for its lattice, in the DFT code (2 atoms): 13 s on 16 vCPUs (AMD EPYC).", "PBEsol single point, with a search for lower electronic states, in the DFT code, 2 runs (96 atoms): 370 to 578 s each on 8 vCPUs (AMD EPYC).", "RPBE stresses of the perfect crystal, for its lattice, in the DFT code (2 atoms): 13 s on 16 vCPUs (AMD EPYC).", "RPBE single point, with a search for lower electronic states, in the DFT code, 2 runs (96 atoms): 524 to 588 s each on 8 vCPUs (AMD EPYC).", "r²SCAN relaxation, 8 runs (187 atoms): 260 to 434 s each on 16 vCPUs (AMD EPYC, Intel Xeon, Intel Xeon 6975P-C).", "r²SCAN single point, with a search for lower electronic states, in the DFT code, 7 runs (187 atoms): 1,173 to 2,254 s each on 16 vCPUs (AMD EPYC, AMD EPYC 9755, Intel Xeon 6975P-C).", "PBEsol single point, with a search for lower electronic states, in the DFT code, 4 runs (187 to 188 atoms): 30 to 48 s each on one H100.", "PBEsol single point, with a search for lower electronic states, in the DFT code, 2 runs (187 atoms): 38 to 45 s each on one H200.", "RPBE single point, with a search for lower electronic states, in the DFT code, 4 runs (187 to 188 atoms): 31 to 50 s each on one H100.", "RPBE single point, with a search for lower electronic states, in the DFT code, 2 runs (187 atoms): 40 s each on one H200.", "r²SCAN relaxation (187 atoms): 22 s on one H200.", "r²SCAN relaxation, 4 runs (187 to 188 atoms): 23 to 26 s each on one H100.", "r²SCAN single point, with a search for lower electronic states, in the DFT code (187 atoms): 84 s on one H200.", "r²SCAN single point, with a search for lower electronic states, in the DFT code, 3 runs (187 to 188 atoms): 78 to 85 s each on one H100."]}